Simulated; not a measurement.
{"formula": "C20H26FNO2", "space_group": "P1", "property": "electric field gradients and quadrupole couplings", "method": {"name": "r²SCAN+rVV10", "program": "dft", "known_error": "In our tests on 74 crystals, 83 quadrupole couplings of various elements lay typically 10% from the measured ones, and within 25% four times in five, though small ones can be far off."}, "notes": ["The gradients are for atoms at rest. Vzz is the tensor's principal value of largest size. A coupling is the size of eQVzz/h, for the isotope's tabulated quadrupole moment Q (Stone, IAEA, INDC(NDS)-0833, 2021). A site's number counts its element's sites in the structure's order.", "Our tests had no ²H, and no ¹⁴N in a molecule. Where water or a CH₃, NH₃ or NH₄ group turns, a measured coupling is an average, and can be far smaller.", "The remaining notes are on the crystal's structure and ground state.", "In a crystal of molecules, the gap in r²SCAN+rVV10 was typically 35 to 45% narrower than by G₀W₀ in our tests."], "caution": "Some of these results are doubtful; see the notes after them.", "structure": {"cell": {"a": 6.221, "b": 8.515, "c": 9.247, "alpha": 111.9, "beta": 103.56, "gamma": 96.55}, "sites": [["C", "1a", 0, 0, 0], ["C", "1a", 0.0094, 0.4787, 0.9055], ["C", "1a", 0.0003, 0.044, 0.2839], ["C", "1a", 0.0508, 0.2928, 0.8679], ["C", "1a", 0.2824, 0.807, 0.5277], ["C", "1a", 0.4408, 0.41, 0.2796], ["C", "1a", 0.4894, 0.4005, 0.555], ["C", "1a", 0.5105, 0.9368, 0.6158], ["C", "1a", 0.5091, 0.9635, 0.899], ["C", "1a", 0.5851, 0.4331, 0.4439], ["C", "1a", 0.6226, 0.4208, 0.707], ["C", "1a", 0.6513, 0.92, 0.4982], ["C", "1a", 0.6345, 0.9144, 0.7697], ["C", "1a", 0.6323, 0.9523, 0.0569], ["C", "1a", 0.8207, 0.4903, 0.4906], ["C", "1a", 0.857, 0.4745, 0.7494], ["C", "1a", 0.8814, 0.0122, 0.8428], ["C", "1a", 0.8763, 0.059, 0.1286], ["C", "1a", 0.9123, 0.5345, 0.0415], ["C", "1a", 0.9563, 0.5104, 0.6416], ["H", "1a", 0.0093, 0.8639, 0.9699], ["H", "1a", -0.0309, 0.9086, 0.267], ["H", "1a", 0.1386, 0.5546, 0.6763], ["H", "1a", 0.1836, 0.0915, 0.3174], ["H", "1a", 0.1749, 0.0751, 0.047], ["H", "1a", 0.2001, 0.815, 0.4137], ["H", "1a", 0.1654, 0.8293, 0.6009], ["H", "1a", 0.2612, 0.3678, 0.2637], ["H", "1a", 0.3053, 0.6742, 0.498], ["H", "1a", 0.307, 0.3578, 0.5224], ["H", "1a", 0.3395, 0.879, 0.8483], ["H", "1a", 0.4875, 0.3141, 0.1816], ["H", "1a", 0.4774, 0.0677, 0.6563], ["H", "1a", 0.4659, 0.5306, 0.2631], ["H", "1a", 0.485, 0.0955, 0.9245], ["H", "1a", 0.5425, 0.3934, 0.7899], ["H", "1a", 0.5516, 0.924, 0.3859], ["H", "1a", 0.5395, 0.9958, 0.1466], ["H", "1a", 0.6421, 0.7768, 0.7326], ["H", "1a", 0.707, 0.7973, 0.464], ["H", "1a", 0.6354, 0.8167, 0.0342], ["H", "1a", 0.8026, 0.025, 0.5498], ["H", "1a", 0.8978, 0.5202, 0.4074], ["H", "1a", 0.8717, 0.1958, 0.1571], ["H", "1a", 0.9424, 0.1177, 0.3866], ["H", "1a", 0.9758, 0.9721, 0.7547], ["O", "1a", 0.2112, 0.2499, 0.8251], ["O", "1a", 0.8814, 0.1974, 0.8816], ["N", "1a", 0.8381, 0.5785, 0.1496], ["F", "1a", 0.218, 0.5895, 0.9534]], "relaxed_in": "r²SCAN+rVV10", "starting_structure": "a measured one from the Crystallography Open Database"}, "values": {"sites": {"C1": {"Vzz_1e21_V_per_m2": 0.52, "asymmetry": 0.58}, "C2": {"Vzz_1e21_V_per_m2": 4.18, "asymmetry": 0.61}, "C3": {"Vzz_1e21_V_per_m2": 0.48, "asymmetry": 0.52}, "C4": {"Vzz_1e21_V_per_m2": 3.1, "asymmetry": 0.77}, "C5": {"Vzz_1e21_V_per_m2": 0.43, "asymmetry": 0.67}, "C6": {"Vzz_1e21_V_per_m2": 0.79, "asymmetry": 0.34}, "C7": {"Vzz_1e21_V_per_m2": 2.79, "asymmetry": 0.11}, "C8": {"Vzz_1e21_V_per_m2": -0.66, "asymmetry": 0.38}, "C9": {"Vzz_1e21_V_per_m2": 0.48, "asymmetry": 0.99}, "C10": {"Vzz_1e21_V_per_m2": 3.26, "asymmetry": 0.25}, "C11": {"Vzz_1e21_V_per_m2": 3.05, "asymmetry": 0.17}, "C12": {"Vzz_1e21_V_per_m2": 0.31, "asymmetry": 0.31}, "C13": {"Vzz_1e21_V_per_m2": 0.53, "asymmetry": 0.09}, "C14": {"Vzz_1e21_V_per_m2": -0.34, "asymmetry": 0.16}, "C15": {"Vzz_1e21_V_per_m2": 2.89, "asymmetry": 0.02}, "C16": {"Vzz_1e21_V_per_m2": -2.14, "asymmetry": 0.44}, "C17": {"Vzz_1e21_V_per_m2": 5.74, "asymmetry": 0.08}, "C18": {"Vzz_1e21_V_per_m2": 0.33, "asymmetry": 0.69}, "C19": {"Vzz_1e21_V_per_m2": -3.26, "asymmetry": 0.09}, "C20": {"Vzz_1e21_V_per_m2": 2.9, "asymmetry": 0.17}, "H1": {"Vzz_1e21_V_per_m2": 2.71, "asymmetry": 0.02, "isotope": "2H", "quadrupole_coupling_size_MHz": 0.187, "highest_NQR_line_MHz": 0.141}, "H2": {"Vzz_1e21_V_per_m2": 2.77, "asymmetry": 0.03, "isotope": "2H", "quadrupole_coupling_size_MHz": 0.192, "highest_NQR_line_MHz": 0.145}, "H3": {"Vzz_1e21_V_per_m2": 2.87, "asymmetry": 0.06, "isotope": "2H", "quadrupole_coupling_size_MHz": 0.198, "highest_NQR_line_MHz": 0.151}, "H4": {"Vzz_1e21_V_per_m2": 2.79, "asymmetry": 0.02, "isotope": "2H", "quadrupole_coupling_size_MHz": 0.193, "highest_NQR_line_MHz": 0.146}, "H5": {"Vzz_1e21_V_per_m2": 2.75, "asymmetry": 0.02, "isotope": "2H", "quadrupole_coupling_size_MHz": 0.19, "highest_NQR_line_MHz": 0.144}, "H6": {"Vzz_1e21_V_per_m2": 2.84, "asymmetry": 0.02, "isotope": "2H", "quadrupole_coupling_size_MHz": 0.196, "highest_NQR_line_MHz": 0.148}, "H7": {"Vzz_1e21_V_per_m2": 2.87, "asymmetry": 0.02, "isotope": "2H", "quadrupole_coupling_size_MHz": 0.198, "highest_NQR_line_MHz": 0.15}, "H8": {"Vzz_1e21_V_per_m2": 2.8, "asymmetry": 0.04, "isotope": "2H", "quadrupole_coupling_size_MHz": 0.193, "highest_NQR_line_MHz": 0.147}, "H9": {"Vzz_1e21_V_per_m2": 2.8, "asymmetry": 0.03, "isotope": "2H", "quadrupole_coupling_size_MHz": 0.193, "highest_NQR_line_MHz": 0.146}, "H10": {"Vzz_1e21_V_per_m2": 2.87, "asymmetry": 0.06, "isotope": "2H", "quadrupole_coupling_size_MHz": 0.198, "highest_NQR_line_MHz": 0.152}, "H11": {"Vzz_1e21_V_per_m2": 2.79, "asymmetry": 0.02, "isotope": "2H", "quadrupole_coupling_size_MHz": 0.193, "highest_NQR_line_MHz": 0.146}, "H12": {"Vzz_1e21_V_per_m2": 2.79, "asymmetry": 0.03, "isotope": "2H", "quadrupole_coupling_size_MHz": 0.192, "highest_NQR_line_MHz": 0.146}, "H13": {"Vzz_1e21_V_per_m2": 2.67, "asymmetry": 0.01, "isotope": "2H", "quadrupole_coupling_size_MHz": 0.185, "highest_NQR_line_MHz": 0.139}, "H14": {"Vzz_1e21_V_per_m2": 2.76, "asymmetry": 0.04, "isotope": "2H", "quadrupole_coupling_size_MHz": 0.191, "highest_NQR_line_MHz": 0.145}, "H15": {"Vzz_1e21_V_per_m2": 2.69, "asymmetry": 0.04, "isotope": "2H", "quadrupole_coupling_size_MHz": 0.186, "highest_NQR_line_MHz": 0.141}, "H16": {"Vzz_1e21_V_per_m2": 2.75, "asymmetry": 0.07, "isotope": "2H", "quadrupole_coupling_size_MHz": 0.19, "highest_NQR_line_MHz": 0.146}, "H17": {"Vzz_1e21_V_per_m2": 2.81, "asymmetry": 0.03, "isotope": "2H", "quadrupole_coupling_size_MHz": 0.194, "highest_NQR_line_MHz": 0.147}, "H18": {"Vzz_1e21_V_per_m2": 2.74, "asymmetry": 0.02, "isotope": "2H", "quadrupole_coupling_size_MHz": 0.189, "highest_NQR_line_MHz": 0.143}, "H19": {"Vzz_1e21_V_per_m2": 2.6, "asymmetry": 0.02, "isotope": "2H", "quadrupole_coupling_size_MHz": 0.18, "highest_NQR_line_MHz": 0.136}, "H20": {"Vzz_1e21_V_per_m2": 2.77, "asymmetry": 0.01, "isotope": "2H", "quadrupole_coupling_size_MHz": 0.192, "highest_NQR_line_MHz": 0.144}, "H21": {"Vzz_1e21_V_per_m2": 2.68, "asymmetry": 0.02, "isotope": "2H", "quadrupole_coupling_size_MHz": 0.185, "highest_NQR_line_MHz": 0.14}, "H22": {"Vzz_1e21_V_per_m2": 2.83, "asymmetry": 0.03, "isotope": "2H", "quadrupole_coupling_size_MHz": 0.196, "highest_NQR_line_MHz": 0.148}, "H23": {"Vzz_1e21_V_per_m2": 2.81, "asymmetry": 0.06, "isotope": "2H", "quadrupole_coupling_size_MHz": 0.194, "highest_NQR_line_MHz": 0.149}, "H24": {"Vzz_1e21_V_per_m2": 2.64, "asymmetry": 0.0, "isotope": "2H", "quadrupole_coupling_size_MHz": 0.183, "highest_NQR_line_MHz": 0.137}, "H25": {"Vzz_1e21_V_per_m2": 2.81, "asymmetry": 0.02, "isotope": "2H", "quadrupole_coupling_size_MHz": 0.194, "highest_NQR_line_MHz": 0.147}, "H26": {"Vzz_1e21_V_per_m2": 2.67, "asymmetry": 0.08, "isotope": "2H", "quadrupole_coupling_size_MHz": 0.185, "highest_NQR_line_MHz": 0.142}, "O1": {"Vzz_1e21_V_per_m2": -13.9, "asymmetry": 0.03, "isotope": "17O", "quadrupole_coupling_size_MHz": 8.59, "highest_NQR_line_MHz": 2.58}, "O2": {"Vzz_1e21_V_per_m2": 14.7, "asymmetry": 0.24, "isotope": "17O", "quadrupole_coupling_size_MHz": 9.13, "highest_NQR_line_MHz": 2.71}, "N": {"Vzz_1e21_V_per_m2": -8.79, "asymmetry": 0.17, "Vzz_axis": "towards a neighbouring C", "isotope": "14N", "quadrupole_coupling_size_MHz": 4.35, "highest_NQR_line_MHz": 3.44}, "F": {"Vzz_1e21_V_per_m2": 30.4, "asymmetry": 0.03}}}, "ground_state": {"method": "r²SCAN+rVV10", "program": "dft", "energy_above_hull_meV_per_atom": 165, "magnetic_order": "none"}, "notes_on_the_results": {"notes": ["By Löwdin's projections, N's p orbital along the axis of Vzz holds 1.49 electrons, and the two across it 1.08 each on average. These counts move charge from anions to cations, so they compare only between sites with like neighbours, and to about 0.03 electron. In our tests such counts followed large changes of a gradient, but not always those of about 10%.", "Where the asymmetry is near 1, Vzz's sign and axis say little.", "The remaining notes are on the crystal's structure and ground state.", "Its volume ends 8% smaller than in the measured structure from which it began. The calculation leaves out thermal and zero-point expansion."]}, "run_times": {"this_property": ["r²SCAN+rVV10 single point with electric field gradients (50 atoms, 96 k-points): 32 s on 16 vCPUs (AMD EPYC).", "r²SCAN+rVV10 single point (50 atoms, 96 k-points): 43 s on 16 vCPUs (AMD EPYC).", "Together these used 20 vCPU-minutes."]}}